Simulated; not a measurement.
{"formula": "LiAg2RhBr6", "space_group": "R3", "property": "effective masses", "method": {"name": "r²SCAN+rVV10 without spin–orbit coupling or phonons, as the bare bands' conductivity masses, averaged over each edge's carriers at 300 K", "program": "The DFT code and BoltzTraP2 26.3.1"}, "notes": ["A carrier's mass is the harmonic mean over directions.", "The distance to the next band is the least at one k-point, among the states within 0.1 eV of the edge.", "Coordinates of k are in the reciprocal axes of the conventional cell.", "The remaining notes are on the crystal's structure and ground state.", "r²SCAN+rVV10 puts Cu's and Ag's filled d levels too high, so such a compound's gap is typically 1 to 2 eV too narrow, and can close."], "caution": "Some of these results are doubtful; see the notes after them.", "values": {"electron_mass_mₑ": 3.4, "electron_masses_by_direction_mₑ": {"in the ab plane": 3.1, "along c": 4.0}, "electron_density_of_states_mass_mₑ": 9.0, "effective_density_of_conduction_states_at_300_K_per_cm3": 6.7e+20, "conduction_bottom_at": "near k = (0.43, −0.22, 0.86)", "distance_to_the_next_conduction_band_eV": 0.08, "hole_mass_mₑ": 2.1, "hole_masses_by_direction_mₑ": {"in the ab plane": 2.4, "along c": 1.8}, "hole_density_of_states_mass_mₑ": 5.4, "effective_density_of_valence_states_at_300_K_per_cm3": 3.1e+20, "valence_top_at": "zone-boundary point k = (0, 0.5, 1)", "distance_to_the_next_valence_band_eV": 0.0}, "structure": {"cell": {"a": 6.75, "c": 19.089}, "sites": [["Li", "3a", 0, 0, 0], ["Ag", "3a", 0, 0, 0.1575], ["Ag", "3a", 0, 0, 0.6634], ["Rh", "3a", 0, 0, 0.3417], ["Br", "9b", 0.0273, 0.3687, 0.0842], ["Br", "9b", 0.044, 0.6885, 0.9304]], "relaxed_in": "r²SCAN+rVV10", "starting_structure": "a calculated one from the Alexandria database"}, "ground_state": {"method": "r²SCAN+rVV10", "program": "dft", "energy_above_hull_meV_per_atom": 39, "magnetic_order": "none"}, "notes_on_the_results": {"notes": ["The gap of these bands, 1.32 eV, is well under HSE06's with spin–orbit coupling, 2.26, but HSE06 can overstate the gaps of such compounds, so either may be the nearer."], "on_the_method": {"known_error": "We have no test on bands as narrow as its electrons', whose masses depend strongly on the functional, and whose real carriers often hop as small polarons."}}, "run_times": {"this_property": ["r²SCAN+rVV10 single point with band energies, 2 runs (10 atoms, 50 k-points): 14 s (bands at 1 k-point) and 30 s (bands at 40 k-points) on 4 vCPUs (Intel Xeon).", "r²SCAN+rVV10 single point with band energies, 4 runs (10 atoms, 50 k-points): from 19 s (bands at 278 k-points) to 35 s (bands at 320 k-points) on 16 vCPUs (Intel Xeon), summing to 97 s.", "BoltzTraP2, band interpolation and Boltzmann transport (10 atoms, 4 bands, 550 irreducible k-points): 7 s on 4 vCPUs (AMD EPYC).", "Together these used 29 vCPU-minutes."]}}